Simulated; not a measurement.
{"formula": "MnAl", "space_group": "Pmma", "property": "magnetocrystalline anisotropy and orbital moments", "method": {"name": "r²SCAN with spin–orbit coupling, in the projected form, by second variation, summed by tetrahedra", "program": "dft", "known_error": "On 20 ferromagnetic metals in our tests, given their measured structures and orders, it had the measured easy direction for 16 and the anisotropy constant within a factor of two for 10, but another order can reverse its sign. r²SCAN has no unique form for spins that can tilt. On 60 random magnets with small cells, in the DFT code but with smearing, older PAW data and coarser k-meshes, the spin–orbit part in its multicollinear form, which we trust less, differed from the projected form's by a median of 21%, and had the other sign for 6. In the projected form, second variation came within 10% of self-consistent runs for 56 of the 58 of those that had both."}, "notes": ["The anisotropy is for 0 K, and includes the dipolar energy. We haven't tested the orbital moments against measurements.", "The remaining notes are on the crystal's structure and ground state.", "r²SCAN can give a metal moments that are too large, or that the real one lacks, and can choose the wrong order.", "r²SCAN's large moments on Mn made several metals' volumes over 5% too large in our tests."], "caution": "The crystal's structure or ground state is in some doubt; see the notes after the results.", "values": {"anisotropy_constant_MJ_per_m3": 0.33, "anisotropy_energy_meV_per_magnetic_atom": 0.058, "easy_axis": "a", "hard_axis": "c", "direction_is_clear_of_the_k_point_error": true, "orbital_moments_μB": {"spins along a": {"Mn": 0.016}, "spins along b": {"Mn": 0.014}}}, "measured": ["Measured on MnAl (L1_0, P4/mmm): magnetic anisotropy constant 1.7 MJ/m³ (298 K).", "Measured on MnAl (L1_0): magnetic anisotropy constant 1.7 MJ/m³ (298 K, uniaxial constant Ku)."], "structure": {"cell": {"a": 4.36, "b": 2.838, "c": 4.546}, "sites": [["Mn", "2e", 0.25, 0, 0.1928], ["Al", "2f", 0.25, 0.5, 0.6932]], "relaxed_in": "r²SCAN", "starting_structure": "a calculated one from the Open Quantum Materials Database"}, "ground_state": {"method": "r²SCAN", "program": "dft", "energy_above_hull_meV_per_atom": 32, "magnetic_order": "antiferromagnetic"}, "notes_on_the_results": {"notes": ["In the calculated order, spins are parallel out to 2.84 Å, and opposed in all of the Mn–Mn pairs at 3.54 Å and in none at 3.98 Å. The real crystal's pattern can be another.", "Spin–orbit coupling is added to the collinear state by second variation. In r²SCAN the spin moments within atomic spheres are Mn ±3.32, Al ±0.05 μB.", "The easiest direction is a. Spins along b cost 0.058 meV per magnetic atom more, and along c, the hardest, 0.155. The barrier between the first two is K = 0.331 MJ/m³, to within about 0.009 from the k-points and how they are summed.", "In meV per magnetic atom, the energy along b less that along a is made of +0.080 from spin–orbit coupling in second variation with smearing, +0.003 from removing the smearing and −0.025 from the dipolar fields between the atoms (without a sample's shape). Half the change in each element's spin–orbit energy is Mn +0.077, Al +0.002. That splits what two elements cause together equally between them, and would add up to the first part if second order were exact.", "Orbital moments are means over a site's atoms, projected on orthogonalised (Löwdin) atomic orbitals, in second variation, and positive where parallel to the atom's spin.", "The dipolar part is summed over the spin density of the run without spin–orbit coupling. It leaves out each atom's field on itself, taking an atom to be all the points that lie nearest to it. With touching spheres as the atoms, it would be −0.023 meV per magnetic atom, in place of −0.025.", "In its projected form, r²SCAN sees the spin density only along the direction that is being tested, so a tilt of the spins away from that direction has no exchange field.", "The finest k-mesh has 3,136 points. The directions' energies are summed on it by tetrahedra, which have no smearing but converge more slowly with the k-mesh. The density, the spin and orbital moments and the elements' shares have a Gaussian smearing of 0.1 eV. The PAW data and the cutoff, of 528 eV, are the defaults of the DFT code.", "The remaining notes are on the crystal's structure and ground state.", "The crystal lies 32 meV per atom above another structure of this formula, one from the Materials Project in space group P4/mmm."]}, "run_times": {"this_property": ["r²SCAN single point (8 atoms, 392 k-points, spin-polarised): 9 s on 4 vCPUs (Intel Xeon).", "NumPy and SciPy, dipolar sum over the spin density: 2 s on 4 vCPUs (Intel Xeon).", "r²SCAN single point with force-theorem magnetic anisotropy, continued from the converged state (8 atoms, 392 k-points, 3,136-point k-mesh for the non-self-consistent bands, spin-polarised): 1.9 min on 4 vCPUs (Intel Xeon).", "Together these used 8.3 vCPU-minutes."]}}